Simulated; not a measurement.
{"formula": "Rb2CoTe2", "space_group": "Ibam", "property": "electric field gradients and quadrupole couplings", "method": {"name": "r²SCAN+rVV10", "program": "dft", "known_error": "In our tests on 74 crystals, none a known magnet or with a U, 83 quadrupole couplings lay typically 10% from the measured ones, but small ones can be far off, and in four salts with nearly degenerate d orbitals Fe's Mössbauer splittings were mostly 1.6 to 3 times too large."}, "notes": ["The gradients are for atoms at rest. Vzz is the tensor's principal value of largest size. A coupling is the size of eQVzz/h, for the isotope's tabulated quadrupole moment Q (Stone, IAEA, INDC(NDS)-0833, 2021).", "Spin–orbit coupling is left out, which can move the gradients at and beside Te. In our tests it moved some heavy elements' by next to nothing, and Bi's in Bi₂Se₃ by over half.", "The gradients are those of the magnetic state, whose order, uneven filling of the orbitals or slight distortion can give a site a gradient or an asymmetry that the structure's symmetry forbids. Where it makes a site's atoms differ, the largest is given. An NQR line leaves out the hyperfine field of that order, which would split it.", "The remaining notes are on the crystal's structure and ground state.", "Without a U, the gap in r²SCAN+rVV10 of a compound with moments on an open d shell can be several times too narrow.", "r²SCAN+rVV10 can choose the wrong magnetic order, or give one to a crystal that really has none.", "r²SCAN puts the magnetic metals Cr, Fe and Co too low in energy beside many of their compounds, so this crystal's energy above the hull may be too high."], "values": {"sites": {"Rb": {"Vzz_1e21_V_per_m2": -2.01, "asymmetry": 0.7, "isotope": "87Rb", "quadrupole_coupling_size_MHz": 6.49, "highest_NQR_line_MHz": 3.5}, "Co": {"Vzz_1e21_V_per_m2": 1.39, "asymmetry": 0.72, "Vzz_axis": "along a", "isotope": "59Co", "quadrupole_coupling_size_MHz": 14.1, "highest_NQR_line_MHz": 2.86}, "Te": {"Vzz_1e21_V_per_m2": -14.1, "asymmetry": 0.03}}}, "structure": {"cell": {"a": 7.477, "b": 14.438, "c": 6.886}, "sites": [["Rb", "8j", 0.1733, 0.3562, 0], ["Co", "4a", 0, 0, 0.25], ["Te", "8j", 0.1806, 0.1012, 0]], "relaxed_in": "r²SCAN+rVV10", "starting_structure": "a calculated one from the Alexandria database"}, "ground_state": {"method": "r²SCAN+rVV10", "program": "dft", "energy_above_hull_meV_per_atom": 32, "magnetic_order": "antiferromagnetic"}, "notes_on_the_results": {"notes": ["By Löwdin's projections, Co's d orbitals hold 7.58 electrons, and dxy + dx²−y² − (dxz + dyz)/2 − dz² is +0.03, with z along the axis of Vzz. These counts move charge from anions to cations, so they compare only between sites with like neighbours, and to about 0.03 electron. A positive imbalance makes Vzz more positive, but uneven p orbitals, which aren't counted, often outweigh it."]}, "run_times": {"this_property": ["r²SCAN+rVV10 single point with electric field gradients (10 atoms, 120 k-points, spin-polarised): 90 s on 16 vCPUs (Intel Xeon).", "r²SCAN+rVV10 single point (10 atoms, 120 k-points, spin-polarised): 96 s on 16 vCPUs (Intel Xeon).", "Together these used 50 vCPU-minutes."]}}